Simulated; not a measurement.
{"formula": "Y3MgAu4", "space_group": "R-3m", "property": "orbital make-up of the electronic states", "method": {"name": "r²SCAN, with Löwdin's projections of the states", "program": "our DFT code", "known_error": "In our tests on 61 crystals, our DFT code and VASP agreed within 0.05 eV on a centre and 1 point on a share nine times in ten, but another choice of orbitals often changes a share by 10 to 60% of itself, and typically moves a centre by 0.1 eV, or by 0.3 for an early metal's d and 0.7 for a metal's p."}, "notes": ["Our DFT code projects the states on free atoms' orbitals, made orthogonal by Löwdin's method, and our own script averages over energy, so counts and shares are approximate.", "A shell's centre is the mean energy of the middle 80% of its filled states, over all its element's atoms, and its marks are the means around their 10% and 90% points. Its count includes its share of the bonds, so a formally empty shell has one too.", "Energies are from the Fermi level, and states are counted down to −12 eV, or −17 for Y 4d. A shell may have gaps between its marks, so its centre is a mean and needn't be a level. Weight in a distant band can pull a mark far out, and the centre too.", "Densities of states are of both spins, and are converged to about 5%, except beside narrow peaks and in dips. Those at the Fermi level are averaged over about 0.1 eV, so beside a steep edge they take in its tail.", "The rest of the states lies in shells that aren't named, such as most elements' outer s, or in no orbital, as between the atoms. Most metals' empty p shells aren't projected on, so their neighbours' counts and shares take in part of that weight.", "The d shell of Y is wide enough to take in part of the neighbours' states, so its weight in the filled states and at the Fermi level can be too high.", "These states are calculated without spin–orbit coupling, which would split Au 5d."], "structure": {"cell": {"a": 4.98, "c": 24.512}, "sites": [["Y", "3a", 0, 0, 0], ["Y", "6c", 0, 0, 0.2442], ["Mg", "3b", 0, 0, 0.5], ["Au", "6c", 0, 0, 0.1225], ["Au", "6c", 0, 0, 0.3719]], "relaxed_in": "r²SCAN", "starting_structure": "a calculated one from the Alexandria database"}, "values": {"filled_shells": {"Y 4d": {"electrons_per_atom": 2.3, "centre_eV": -2.7, "lower_mark_eV": -5.7, "upper_mark_eV": -0.3}, "Au 5d": {"electrons_per_atom": 9.6, "centre_eV": -4.99, "lower_mark_eV": -5.7, "upper_mark_eV": -4.1}}, "states_at_the_fermi_level_per_eV_per_atom": 0.45, "mean_states_per_eV_per_atom_in_ranges_from_the_fermi_level": {"−1.5 to 0 eV": 0.47, "−0.3 to 0 eV": 0.55, "0 to 0.3 eV": 0.44, "0 to 1.5 eV": 0.56}, "shares_at_the_fermi_level_percent": {"Y 4d": 57, "Au 5d": 7, "the rest": 36}, "states_at_the_fermi_level_per_eV_per_atom_of_its_element": {"Y 4d": 0.67, "Au 5d": 0.067}}, "ground_state": {"method": "r²SCAN", "program": "our DFT code", "energy_above_hull_meV_per_atom": 27, "magnetic_order": "none"}, "notes_on_the_results": {"notes": ["Within 1.5 eV of the Fermi level the density of states, per eV and atom and averaged over about 0.1 eV, is highest (0.78) at +1.20 eV. Within 1.5 eV of the Fermi level it is lowest (0.22) at the lower end of that range."]}, "run_times": {"this_property": ["Our DFT code, r²SCAN single point with density of states (8 atoms, 9×9×9 k-mesh, 16×16×16 k-mesh for the density of states): 24 s on 16 vCPUs (AMD EPYC)."]}}